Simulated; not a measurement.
{"material": "amorphous B₀.₆Sm₀.₄O₁.₅ on monolayer WSe₂", "family": "amorphous insulators on monolayer channels", "design": {"channel": "WSe2", "host": "B", "guest": "Sm", "share": 0.4, "nitrogen": 0}, "what": "one periodic stack of amorphous B₀.₆Sm₀.₄O₁.₅ and monolayer WSe₂, with two interfaces", "formula": "Sm22W12B32H8O85Se24", "method": "A stack is periodic, with one perfect trigonal prismatic sheet of 12 formula units between the two faces of a film of the insulator. The film was melted and quenched alone by the learned potential PET-MAD, with every mass set to 25 u, and four hydrogens on each face, which extra anions balance (two H₂O in an oxide). Restraints kept it within 21 Å, the anions apart, and each hydrogen on an anion near its face. That potential, with D3's dispersion, laid the sheet on the film and set the stack's height. Then r²SCAN+rVV10 relaxed its atoms for up to about eight steps at Γ, and r²SCAN at one other k-point lined up the sheet and the film's middle by the potentials at their atoms. The insulator's edges are medians over 6 cells of the glass alone, which PET-MAD quenched and r²SCAN relaxed. They are from PBE0 with 1/ε∞ of exact exchange, in one snapshot of PET-MAD's zero-point and 300 K vibrations. The sheet is cut from the 2H crystal, as r²SCAN+rVV10 relaxes that. Its edges are the free sheet's in HSE06, each moved as spin–orbit coupling moves r²SCAN's. The code is our DFT code, but for the crystal, the spin–orbit shifts and the glass's ε∞, which are VASP's.", "check_against_measurements": {"summary": "This method failed its check, against 20 barriers for holes by photoemission on MoS₂ and WS₂ of one or more layers. A change of insulator was 1.31 eV off (root mean square), where 0.5 was allowed and predicting no change gives 1.28. The values were 1.0 eV off, and the worst, one each of TiO₂ and ZnO, 2.5 eV. Three changes of channel on silica were 0.95 eV off, against 0.57. Six conduction edges by internal photoemission were from 0.4 eV too low to 1.4 eV too high. These figures are from before hydrogen was tethered to the anions in the melt. The channel's gap, which the barrier for electrons subtracts, is unchecked, as are the density, the permittivity and the bonds.", "properties": {}}, "known_limit": "Where our DFT code holds a lanthanide's 4f shell in the core, it uses pslibrary's PAW files with an added f projector. That projector was set by agreement with VASP, so a repeat in VASP isn't wholly independent.", "caveats": ["The barriers rest on the dipoles of the film's faces, which the potential and the assumed amount of hydrogen set, and the standard errors leave that out. The potential feels no long-range field, and nothing keeps a film unpolarised. So a stack's barriers are for the film's middle, between faces whose own can differ by 2 eV. An insulator that is grown on a sheet may meet it quite differently, and its screening of the sheet's gap isn't included.", "A stack has a gap if r²SCAN gives it over 0.3 eV at its one k-point. The others are averaged in, and the mean is unsound if they are the majority.", "The learned potential treated Sm as Y. DFT has Sm with its 4f shell in the core, so the edges leave out any 4f levels.", "By our own rule, a cell is partly crystallised if its cations' strongest Bragg peak is over half a perfect crystal's. Glassy ones have 0.15 to 0.4 of it, and some lie between.", "The hybrid's gaps of these glasses can miss those of real films by about 2 eV either way. Silica's is 9.9 eV against a measured 8.9 (Afanas'ev and Stesmans, 2000).", "The quick quench leaves defects in some films, such as molecules of water, or silicon with under four anions."], "this_stack": {"electron_barrier_ev": 2.5, "hole_barrier_ev": 2.98, "r2scan_gap_at_one_k_point_ev": 2.293}, "mean_of_all_stacks": {"electron_barrier_ev": 2.225, "hole_barrier_ev": 3.255, "percent_with_a_gap": 100.0}, "partly_crystallised": false, "strongest_bragg_peak_of_the_cations": 0.18, "closest_pair_across_without_hydrogen": {"atoms": "Se–O", "angstrom": 3.03}, "hydrogens_on_no_anion": 0, "oxygens_with_two_or_more_hydrogens": 2, "quench_ps": 14.1, "structure_from_learned_potential": {"lattice_angstrom": [[11.424, 0.0, 0.0], [-5.712, 9.894, 0.0], [0.0, 0.0, 26.948]], "sites_fractional": [["W", 0.1685, 0.6633, 0.0579], ["Se", 0.8354, 0.3301, 0.9961], ["Se", 0.8356, 0.3307, 0.1193], ["W", 0.3343, 0.9949, 0.0585], ["Se", 0.0025, 0.6636, 0.9958], ["Se", 0.0014, 0.6631, 0.1196], ["W", 0.1693, 0.164, 0.0581], ["Se", 0.8351, 0.8299, 0.996], ["Se", 0.8349, 0.8296, 0.1196], ["W", 0.3352, 0.4967, 0.0578], ["Se", 0.0026, 0.1631, 0.9964], ["Se", 0.0019, 0.1639, 0.1195], ["W", 0.5011, 0.8293, 0.0584], ["Se", 0.1689, 0.497, 0.9957], ["Se", 0.1684, 0.4965, 0.1196], ["W", 0.5018, 0.3306, 0.0581], ["Se", 0.1692, 0.9965, 0.9966], ["Se", 0.1674, 0.9961, 0.1196], ["W", 0.6684, 0.6634, 0.0577], ["Se", 0.3355, 0.3299, 0.9961], ["Se", 0.3356, 0.3307, 0.1197], ["W", 0.835, 0.9962, 0.0579], ["Se", 0.5016, 0.6636, 0.9961], ["Se", 0.5018, 0.6626, 0.1198], ["W", 0.6691, 0.1634, 0.058], ["Se", 0.3355, 0.83, 0.9966], ["Se", 0.3345, 0.829, 0.1203], ["W", 0.8356, 0.4973, 0.0577], ["Se", 0.5004, 0.1617, 0.997], ["Se", 0.5023, 0.1633, 0.1191], ["W", 0.0012, 0.8292, 0.0578], ["Se", 0.6682, 0.4964, 0.9961], ["Se", 0.6688, 0.4971, 0.1194], ["W", 0.0025, 0.3308, 0.0577], ["Se", 0.6677, 0.996, 0.9967], ["Se", 0.6687, 0.9969, 0.1198], ["B", 0.5845, 0.7795, 0.5682], ["B", 0.5002, 0.1694, 0.6704], ["O", 0.748, 0.2481, 0.2507], ["O", 0.7199, 0.4386, 0.4874], ["O", 0.2393, 0.3063, 0.4372], ["O", 0.3012, 0.2094, 0.4998], ["O", 0.9351, 0.0911, 0.4246], ["Sm", 0.1404, 0.6114, 0.7372], ["O", 0.6213, 0.5376, 0.3413], ["O", 0.7988, 0.4259, 0.3866], ["Sm", 0.2299, 0.4408, 0.3816], ["O", 0.7019, 0.4374, 0.6525], ["O", 0.5472, 0.8208, 0.6116], ["O", 0.6879, 0.034, 0.7508], ["O", 0.3747, 0.4493, 0.3248], ["Sm", 0.1003, 0.0845, 0.4551], ["O", 0.644, 0.4171, 0.5684], ["O", 0.0502, 0.7104, 0.8593], ["O", 0.8555, 0.8027, 0.3504], ["Sm", 0.6574, 0.4506, 0.7377], ["Sm", 0.0452, 0.0879, 0.8617], ["O", 0.1432, 0.7735, 0.6922], ["O", 0.8583, 0.0016, 0.6594], ["B", 0.9189, 0.1807, 0.3975], ["B", 0.3367, 0.3172, 0.47], ["O", 0.9873, 0.8539, 0.6825], ["O", 0.841, 0.0233, 0.8919], ["O", 0.8663, 0.7472, 0.8644], ["O", 0.4658, 0.4273, 0.4712], ["O", 0.5767, 0.3077, 0.2329], ["O", 0.8395, 0.2713, 0.5028], ["O", 0.6671, 0.8482, 0.3712], ["B", 0.0609, 0.1127, 0.7593], ["O", 0.1895, 0.9911, 0.4137], ["Sm", 0.8458, 0.5974, 0.3431], ["B", 0.8765, 0.4051, 0.7282], ["O", 0.2883, 0.8023, 0.8811], ["O", 0.0192, 0.2783, 0.366], ["B", 0.1123, 0.8768, 0.7069], ["Sm", 0.5295, 0.1028, 0.7671], ["O", 0.5178, 0.0326, 0.8535], ["B", 0.9369, 0.3913, 0.4995], ["O", 0.0768, 0.1913, 0.7201], ["O", 0.8365, 0.016, 0.5727], ["O", 0.7712, 0.1379, 0.6271], ["O", 0.9677, 0.7457, 0.4884], ["O", 0.1772, 0.2858, 0.8769], ["O", 0.6345, 0.8084, 0.7286], ["O", 0.0236, 0.5321, 0.3239], ["B", 0.8174, 0.05, 0.6193], ["B", 0.6566, 0.3718, 0.8519], ["O", 0.7811, 0.4535, 0.2787], ["Sm", 0.8379, 0.8184, 0.7444], ["O", 0.3466, 0.1587, 0.219], ["O", 0.615, 0.6781, 0.5745], ["O", 0.2214, 0.0202, 0.6945], ["Sm", 0.3661, 0.8534, 0.6319], ["O", 0.1951, 0.6615, 0.8127], ["B", 0.4807, 0.124, 0.3286], ["Sm", 0.9792, 0.9494, 0.6045], ["O", 0.4604, 0.9812, 0.569], ["Sm", 0.7567, 0.6352, 0.5234], ["B", 0.6245, 0.3612, 0.616], ["Sm", 0.5761, 0.6756, 0.6572], ["O", 0.8837, 0.7383, 0.5887], ["Sm", 0.3534, 0.081, 0.5475], ["O", 0.7294, 0.6503, 0.693], ["O", 0.4024, 0.5567, 0.8192], ["O", 0.9893, 0.3912, 0.7243], ["O", 0.4085, 0.825, 0.3199], ["O", 0.6003, 0.1897, 0.3502], ["Sm", 0.9035, 0.6394, 0.6531], ["O", 0.0363, 0.5085, 0.4945], ["B", 0.7626, 0.8266, 0.3609], ["Sm", 0.142, 0.7153, 0.4556], ["O", 0.3216, 0.0243, 0.7903], ["O", 0.0487, 0.6987, 0.3818], ["B", 0.6446, 0.353, 0.5236], ["B", 0.4562, 0.9725, 0.4479], ["O", 0.4218, 0.0699, 0.4344], ["B", 0.3198, 0.5397, 0.6939], ["O", 0.4489, 0.4323, 0.7563], ["B", 0.7246, 0.9218, 0.8875], ["B", 0.202, 0.005, 0.7792], ["Sm", 0.2966, 0.2693, 0.7035], ["O", 0.4862, 0.0481, 0.6803], ["O", 0.2297, 0.9514, 0.612], ["O", 0.0857, 0.9316, 0.879], ["O", 0.6087, 0.8218, 0.8814], ["O", 0.8987, 0.5354, 0.7301], ["O", 0.6249, 0.2825, 0.8914], ["Sm", 0.859, 0.1703, 0.7056], ["Sm", 0.8516, 0.3216, 0.3323], ["O", 0.279, 0.491, 0.7428], ["Sm", 0.5594, 0.8089, 0.4444], ["B", 0.3163, 0.0426, 0.3993], ["O", 0.1792, 0.121, 0.7812], ["B", 0.4992, 0.4939, 0.3323], ["O", 0.356, 0.0764, 0.3511], ["O", 0.7526, 0.6334, 0.7917], ["O", 0.229, 0.6817, 0.5786], ["B", 0.1786, 0.7301, 0.8525], ["O", 0.3759, 0.4817, 0.6654], ["O", 0.4734, 0.8584, 0.7679], ["Sm", 0.6629, 0.0648, 0.5453], ["O", 0.1971, 0.8847, 0.5104], ["O", 0.7285, 0.5069, 0.8654], ["B", 0.2296, 0.0424, 0.644], ["O", 0.5888, 0.023, 0.4613], ["O", 0.0453, 0.965, 0.5253], ["O", 0.5228, 0.2267, 0.622], ["O", 0.5952, 0.8433, 0.5245], ["B", 0.3847, 0.4951, 0.776], ["O", 0.6335, 0.6585, 0.4625], ["O", 0.0898, 0.885, 0.7617], ["B", 0.067, 0.8609, 0.5105], ["O", 0.4195, 0.5852, 0.4278], ["Sm", 0.6706, 0.2522, 0.4327], ["B", 0.0857, 0.6075, 0.3645], ["O", 0.4837, 0.242, 0.7084], ["O", 0.3112, 0.6497, 0.6811], ["O", 0.9959, 0.5288, 0.6123], ["O", 0.7514, 0.2931, 0.7286], ["B", 0.7817, 0.6266, 0.8397], ["O", 0.6195, 0.3196, 0.8063], ["O", 0.8008, 0.184, 0.397], ["O", 0.3727, 0.8378, 0.4441], ["B", 0.4625, 0.1868, 0.2432], ["B", 0.0062, 0.8, 0.869], ["O", 0.1726, 0.5898, 0.395], ["B", 0.5988, 0.8974, 0.7483], ["O", 0.5775, 0.2172, 0.5183], ["O", 0.4661, 0.098, 0.2766], ["B", 0.1117, 0.601, 0.5935], ["O", 0.2242, 0.1521, 0.627], ["B", 0.7009, 0.3432, 0.2537], ["B", 0.506, 0.5549, 0.4524], ["O", 0.9417, 0.0331, 0.7829], ["Sm", 0.417, 0.7475, 0.8375], ["H", 0.502, 0.849, 0.3211], ["H", 0.2718, 0.0748, 0.2303], ["H", 0.4029, 0.8822, 0.2948], ["H", 0.6777, 0.1593, 0.2409], ["H", 0.4225, 0.9806, 0.8638], ["H", 0.6584, 0.3306, 0.9222], ["H", 0.2545, 0.3723, 0.8696], ["H", 0.5585, 0.1141, 0.8744]]}, "structure_after_r2scan": {"lattice_angstrom": [[11.424, 0.0, 0.0], [-5.712, 9.894, 0.0], [0.0, 0.0, 26.948]], "sites_fractional": [["W", 0.2017, 0.64, 0.0588], ["Se", 0.8674, 0.3063, 0.9967], ["Se", 0.8698, 0.3073, 0.1209], ["W", 0.3679, 0.9723, 0.0593], ["Se", 0.0351, 0.64, 0.9966], ["Se", 0.0352, 0.6403, 0.1208], ["W", 0.203, 0.1406, 0.0582], ["Se", 0.8682, 0.8065, 0.9967], ["Se", 0.8686, 0.8067, 0.1209], ["W", 0.3685, 0.4736, 0.0579], ["Se", 0.0353, 0.1394, 0.9964], ["Se", 0.0363, 0.1409, 0.1201], ["W", 0.535, 0.806, 0.0596], ["Se", 0.2018, 0.4743, 0.9961], ["Se", 0.2018, 0.4728, 0.1202], ["W", 0.5345, 0.3067, 0.0591], ["Se", 0.2027, 0.9726, 0.9966], ["Se", 0.201, 0.9735, 0.1206], ["W", 0.7019, 0.6405, 0.0589], ["Se", 0.3697, 0.307, 0.9959], ["Se", 0.3681, 0.3085, 0.12], ["W", 0.8687, 0.9731, 0.0588], ["Se", 0.5359, 0.6413, 0.9965], ["Se", 0.5343, 0.6384, 0.1209], ["W", 0.7019, 0.1402, 0.0594], ["Se", 0.3697, 0.8066, 0.9974], ["Se", 0.3677, 0.8056, 0.1213], ["W", 0.8689, 0.4735, 0.059], ["Se", 0.534, 0.1384, 0.9977], ["Se", 0.5348, 0.14, 0.1212], ["W", 0.035, 0.8066, 0.0586], ["Se", 0.7017, 0.4737, 0.9975], ["Se", 0.7019, 0.4735, 0.1209], ["W", 0.0353, 0.307, 0.0581], ["Se", 0.7005, 0.9727, 0.9978], ["Se", 0.7025, 0.9735, 0.1213], ["B", 0.5581, 0.7812, 0.5567], ["B", 0.4978, 0.1762, 0.6698], ["O", 0.7284, 0.2204, 0.2544], ["O", 0.7082, 0.4444, 0.4851], ["O", 0.2614, 0.3185, 0.4214], ["O", 0.2885, 0.2486, 0.4987], ["O", 0.8466, 0.02, 0.4345], ["Sm", 0.1428, 0.6233, 0.7424], ["O", 0.6265, 0.532, 0.3426], ["O", 0.8147, 0.4143, 0.3855], ["Sm", 0.2358, 0.4521, 0.3696], ["O", 0.7009, 0.4471, 0.6534], ["O", 0.5332, 0.8346, 0.6002], ["O", 0.6601, 0.0207, 0.7561], ["O", 0.3939, 0.4664, 0.3117], ["Sm", 0.0787, 0.1155, 0.4481], ["O", 0.6469, 0.4279, 0.5686], ["O", 0.0353, 0.7336, 0.8655], ["O", 0.8746, 0.8044, 0.3342], ["Sm", 0.6519, 0.4579, 0.741], ["Sm", 0.0471, 0.1321, 0.8612], ["O", 0.1355, 0.7883, 0.6965], ["O", 0.8042, 0.9635, 0.6597], ["B", 0.8612, 0.1231, 0.4046], ["B", 0.3407, 0.3442, 0.4631], ["O", 0.977, 0.866, 0.6845], ["O", 0.8348, 0.0781, 0.8861], ["O", 0.8456, 0.7582, 0.8689], ["O", 0.4668, 0.4605, 0.4664], ["O", 0.581, 0.3121, 0.2398], ["O", 0.8145, 0.2576, 0.4944], ["O", 0.685, 0.8524, 0.3483], ["B", 0.0511, 0.1279, 0.7531], ["O", 0.1633, 0.0066, 0.4105], ["Sm", 0.852, 0.5895, 0.3403], ["B", 0.8731, 0.4083, 0.7346], ["O", 0.2712, 0.8215, 0.8882], ["O", 0.9893, 0.2208, 0.3861], ["B", 0.1016, 0.8914, 0.7086], ["Sm", 0.5142, 0.1079, 0.7709], ["O", 0.5025, 0.0363, 0.8595], ["B", 0.9074, 0.3788, 0.5006], ["O", 0.066, 0.1871, 0.7086], ["O", 0.8162, 0.0175, 0.5742], ["O", 0.7494, 0.1307, 0.6318], ["O", 0.9612, 0.7598, 0.4899], ["O", 0.1991, 0.3272, 0.8798], ["O", 0.6017, 0.797, 0.7303], ["O", 0.0621, 0.4968, 0.3349], ["B", 0.784, 0.0355, 0.6214], ["B", 0.6642, 0.3795, 0.8563], ["O", 0.8023, 0.4406, 0.2781], ["Sm", 0.8222, 0.8278, 0.7506], ["O", 0.351, 0.1798, 0.22], ["O", 0.5799, 0.6744, 0.563], ["O", 0.2108, 0.0327, 0.6935], ["Sm", 0.3428, 0.8559, 0.6307], ["O", 0.1758, 0.6737, 0.8211], ["B", 0.456, 0.1146, 0.3276], ["Sm", 0.9671, 0.957, 0.6044], ["O", 0.4283, 0.9876, 0.5669], ["Sm", 0.7385, 0.6463, 0.5181], ["B", 0.6278, 0.3703, 0.6163], ["Sm", 0.6037, 0.7078, 0.6483], ["O", 0.845, 0.7419, 0.5927], ["Sm", 0.3303, 0.1053, 0.5468], ["O", 0.7294, 0.6593, 0.6972], ["O", 0.3863, 0.5673, 0.8199], ["O", 0.9827, 0.3895, 0.734], ["O", 0.456, 0.8511, 0.3336], ["O", 0.572, 0.201, 0.349], ["Sm", 0.9051, 0.6498, 0.6551], ["O", 0.0014, 0.4971, 0.5078], ["B", 0.7802, 0.8285, 0.3419], ["Sm", 0.1351, 0.7081, 0.4662], ["O", 0.3044, 0.042, 0.7951], ["O", 0.0517, 0.6742, 0.3829], ["B", 0.6351, 0.3622, 0.5229], ["B", 0.4294, 0.975, 0.4471], ["O", 0.3903, 0.0707, 0.4347], ["B", 0.3296, 0.5621, 0.691], ["O", 0.4417, 0.4399, 0.7609], ["B", 0.7287, 0.9651, 0.8814], ["B", 0.1877, 0.0247, 0.7811], ["Sm", 0.2986, 0.2907, 0.7014], ["O", 0.4732, 0.051, 0.6801], ["O", 0.1892, 0.9464, 0.611], ["O", 0.0613, 0.9545, 0.8794], ["O", 0.6249, 0.8523, 0.8745], ["O", 0.8973, 0.5394, 0.7333], ["O", 0.6643, 0.2897, 0.8915], ["Sm", 0.8398, 0.1629, 0.7109], ["Sm", 0.8565, 0.2962, 0.333], ["O", 0.283, 0.5075, 0.7395], ["Sm", 0.5856, 0.8532, 0.4267], ["B", 0.2883, 0.0388, 0.3979], ["O", 0.167, 0.1425, 0.7789], ["B", 0.5109, 0.4998, 0.3267], ["O", 0.3291, 0.0463, 0.3494], ["O", 0.7433, 0.6372, 0.7969], ["O", 0.2081, 0.6861, 0.5656], ["B", 0.1616, 0.7481, 0.8594], ["O", 0.3966, 0.5118, 0.6645], ["O", 0.4387, 0.8485, 0.7689], ["Sm", 0.6351, 0.06, 0.5455], ["O", 0.1923, 0.9071, 0.5059], ["O", 0.7251, 0.514, 0.8712], ["B", 0.2221, 0.0506, 0.6432], ["O", 0.5622, 0.0328, 0.4611], ["O", 0.0415, 0.9871, 0.5217], ["O", 0.5325, 0.2345, 0.6218], ["O", 0.5749, 0.847, 0.5131], ["B", 0.3797, 0.5081, 0.7769], ["O", 0.6413, 0.6853, 0.4498], ["O", 0.0773, 0.906, 0.7631], ["B", 0.063, 0.8832, 0.5062], ["O", 0.4322, 0.6083, 0.4102], ["Sm", 0.6456, 0.2513, 0.4303], ["B", 0.0868, 0.5765, 0.3767], ["O", 0.4793, 0.2491, 0.7072], ["O", 0.3004, 0.6574, 0.6762], ["O", 0.0056, 0.5336, 0.6176], ["O", 0.7443, 0.2979, 0.7344], ["B", 0.77, 0.6334, 0.8456], ["O", 0.6085, 0.3257, 0.8123], ["O", 0.7504, 0.1324, 0.3903], ["O", 0.3565, 0.8418, 0.4395], ["B", 0.4603, 0.193, 0.2448], ["B", 0.9864, 0.8202, 0.8728], ["O", 0.1558, 0.5577, 0.4151], ["B", 0.566, 0.8848, 0.7505], ["O", 0.5585, 0.2278, 0.5173], ["O", 0.4481, 0.0907, 0.2755], ["B", 0.1038, 0.6, 0.5886], ["O", 0.2543, 0.174, 0.6236], ["B", 0.702, 0.3298, 0.2571], ["B", 0.5122, 0.5828, 0.4405], ["O", 0.931, 0.0648, 0.7778], ["Sm", 0.4053, 0.7617, 0.8461], ["H", 0.5308, 0.854, 0.3158], ["H", 0.272, 0.0937, 0.2269], ["H", 0.4011, 0.8652, 0.3097], ["H", 0.6463, 0.1355, 0.2487], ["H", 0.4107, 0.9951, 0.8738], ["H", 0.7127, 0.3346, 0.9213], ["H", 0.2754, 0.4097, 0.8678], ["H", 0.5619, 0.119, 0.8787]]}, "definitions": "The barrier for holes is the channel's valence edge less the insulator's, and that for electrons is the insulator's conduction edge less the channel's. By our own rule, the glass's valence edge passes over one filled level for every 20 anions, which in oxides usually puts it 0.2 to 0.7 eV under the highest, and with nitrogen can put it further. Its conduction edge passes over up to as many empty levels that are spread over fewer than ten atoms.", "run_times": ["r²SCAN and HSE06 on the channel in our DFT code, 2 runs (3 to 12 atoms): 24 to 45 s each on 16 vCPUs (AMD EPYC, Intel Xeon).", "melt, quench and vibrations of the glass with PET-MAD, 6 runs (115 atoms): 2,542 to 2,805 s each on 4 vCPUs (AMD EPYC).", "r²SCAN relaxation of the glass in our DFT code, 6 runs (115 atoms): 253 to 701 s each on 16 vCPUs (AMD EPYC, Intel Xeon).", "levels of the glass in our DFT code, once with HSE06 and twice with dielectric-dependent PBE0, 6 runs (115 atoms): 222 to 507 s each on 16 vCPUs (AMD EPYC, Intel Xeon).", "melt and quench of the film with PET-MAD, 16 runs (147 atoms): 1,626 to 2,981 s each on 4 vCPUs (AMD EPYC).", "relaxation of the sheet on the film with PET-MAD and D3, 16 runs (183 atoms): 457 to 768 s each on 4 vCPUs (AMD EPYC).", "r²SCAN+rVV10 relaxation of the stack in our DFT code, 16 runs (183 atoms): 88 to 187 s each on 16 vCPUs (AMD EPYC, Intel Xeon)."]}